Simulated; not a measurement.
{"formula": "CsHIBr", "space_group": "Pm", "property": "effective masses", "method": {"name": "r²SCAN+rVV10 without spin–orbit coupling or phonons, as the bare bands' conductivity masses, averaged over each edge's carriers at 300 K", "program": "The DFT code and BoltzTraP2 26.3.1", "known_error": "In our tests against HSE06 with spin–orbit coupling, r²SCAN's mean masses were 8% off for the electrons of 12 semiconductors and 13% off for the holes of nine, which were mostly too light."}, "notes": ["A carrier's mass is the harmonic mean over directions.", "The distance to the next band is the least at one k-point, among the states within 0.1 eV of the edge.", "Spin–orbit coupling on its heavy atoms can change the masses markedly.", "Coordinates of k are in the reciprocal axes of the conventional cell.", "The remaining notes are on the crystal's structure and ground state.", "The gap of a halide in r²SCAN+rVV10 is typically 25 to 35% too narrow, by our tests.", "With spin–orbit coupling a gap in r²SCAN+rVV10 is usually too narrow, so it needn't be nearer the real one than the gap without."], "caution": "Some of these results are doubtful; see the notes after them.", "structure": {"cell": {"a": 5.638, "b": 4.89, "c": 6.038, "beta": 100.1}, "sites": [["Cs", "1a", 0, 0, 0], ["H", "1b", 0.3057, 0.5, 0.7524], ["I", "1b", 0.0186, 0.5, 0.4998], ["Br", "1b", 0.5005, 0.5, 0.984]], "relaxed_in": "r²SCAN+rVV10", "starting_structure": "a calculated one from the Alexandria database"}, "values": {"electron_mass_mₑ": 0.5, "electron_masses_by_direction_mₑ": {"at 7° from [101]": 0.32, "along b": 0.53, "at 3° from [10−1]": 1.0}, "electron_density_of_states_mass_mₑ": 0.51, "effective_density_of_conduction_states_at_300_K_per_cm3": 9.1e+18, "conduction_bottom_at": "Γ", "distance_to_the_next_conduction_band_eV": 0.2, "hole_mass_mₑ": 0.86, "hole_masses_by_direction_mₑ": {"along [101]": 0.3, "along b": 12, "at 5° from [10−1]": 32}, "hole_density_of_states_mass_mₑ": 4.4, "effective_density_of_valence_states_at_300_K_per_cm3": 2.3e+20, "valence_top_at": "zone-boundary point k = (0.5, 0.5, −0.5)", "distance_to_the_next_valence_band_eV": 0.01}, "ground_state": {"method": "r²SCAN+rVV10", "program": "dft", "energy_above_hull_meV_per_atom": 53, "magnetic_order": "none"}, "notes_on_the_results": {"notes": ["With spin–orbit coupling the valence top is at Γ, so the holes' masses may differ from these."]}, "run_times": {"this_property": ["r²SCAN+rVV10 single point with band energies (4 atoms, 54 k-points, bands at 102 k-points): 15 s on 4 vCPUs (Intel Xeon).", "r²SCAN+rVV10 single point with band energies, 4 runs (4 atoms, 54 k-points): from 9 s (bands at 262 k-points) to 15 s (bands at 320 k-points) on 16 vCPUs, summing to 45 s.", "BoltzTraP2, band interpolation and Boltzmann transport (4 atoms, 5 bands, 623 irreducible k-points): 7 s on 4 vCPUs (AMD EPYC).", "Together these used 13 vCPU-minutes."]}}